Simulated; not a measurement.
{"formula": "CdSe", "space_group": "P6_3mc", "property": "the gap in a hybrid that is tuned to an exact condition in this crystal", "method": {"name": "an optimally tuned hybrid, starting from the crystal as relaxed in r²SCAN+rVV10", "program": "Our DFT code; Quantum ESPRESSO 7.5 and the patched development version 8.0dev_s227 for the tuning; Wannier90 4.0.3", "run_in": "an optimally tuned hybrid with spin–orbit coupling", "in_general": "It is a PBE-based variant of Wing et al.'s hybrid (arXiv:2012.03278). Exact exchange has a share 1/ε∞ at long range. At short range it is tuned until removing an electron from a valence Wannier function costs its level's depth. Elements beyond Ni bring spin–orbit coupling. On 16 simple solids' measured cells, ours missed measured gaps by 0.13 eV on average, 0.4 at worst, allowing for omitted zero-point motion. Quantum ESPRESSO gives the energies, Wannier90 the function, pydefect the images' term and our DFT code the bands. Our own scripts find the share and the function's level and spread, and take spin–orbit coupling and off-mesh edges from a simpler hybrid.", "caveats": ["With r²SCAN's permittivity in place of a hybrid's, this version's gaps lay 0.1 eV under the published method's on average in 16 solids, and 0.3 eV under at most."]}, "notes": ["The crystal as relaxed in r²SCAN+rVV10 was calculated, with no atom moved, in a hybrid based on PBE whose share of exact exchange changes smoothly with the distance between electrons, from one value to another, and is half-way at 1.3 Å. That distance, set by a range parameter of 0.2 per bohr, is held fixed. Quantum ESPRESSO and Wannier90 tuned the share, and our DFT code gave the bands.", "The share at short range was tuned on a Wannier function of the topmost isolated valence bands (3 per formula unit), the one whose mean level was highest in a first trial. Its centre is at Se, and its spread is 2.91 Å²."], "values": {"band_gap_by_the_optimally_tuned_hybrid_in_eV": 1.92, "excess_of_the_least_direct_gap_over_the_band_gap_by_the_optimally_tuned_hybrid_in_eV": 0, "tuned_share_of_exact_exchange_at_short_range_in_%": 33, "spread_of_the_Wannier_function_that_it's_tuned_on_in_Å²": 2.91}, "structure": {"cell": {"a": 4.317, "c": 7.041}, "sites": [["Cd", "2b", "1/3", "2/3", 0], ["Se", "2b", "1/3", "2/3", 0.3759]], "relaxed_in": "r²SCAN+rVV10", "starting_structure": "a measured one from the Crystallography Open Database"}, "notes_on_the_results": {"notes": ["At long range the share is 15.7%, the inverse of the electronic permittivity, which by perturbation theory in r²SCAN is 6.36, the mean of the principal values 6.33, 6.33 and 6.42.", "In exact theory, taking an electron out of the highest filled level costs just that level's depth. A solid's bands are too spread out to show whether a hybrid obeys this, so it is asked of the function. In a cell of 32 atoms, with 0.34 eV added for the hole's periodic images, taking the electron out cost 0.11 eV more than the depth at a share of 26%, and within 0.01 eV of the depth at a share of 33%. A straight line through those gives the tuned share, 33.0%. An error of a tenth in the images' term would move that by 2.1 points.", "Band gap in the tuned hybrid, with spin–orbit coupling: 1.92 eV, direct, at Γ. Without the coupling the band gap is 2.06 eV."]}, "run_times": {"this_calculation": ["Our DFT code, r²SCAN DFPT permittivity and Born charges with their ground state (4 atoms, 245 k-points, 1,568-point k-mesh for the field's response in a reduced basis): 3.5 min on 4 vCPUs (Intel Xeon).", "pydefect, image-charge correction: 2 s on 4 vCPUs (AMD EPYC).", "Our DFT code, PBE-based global hybrid single point (4 atoms, 196 k-points): 11 s on 16 vCPUs (Intel Xeon).", "Our DFT code, range-separated hybrid single point (4 atoms, 196 k-points): 40 s on 16 vCPUs (Intel Xeon).", "Our DFT code, r²SCAN+SOC single point with band energies (4 atoms, 75 k-points, with a search for the band edges over many further k-points): 40 s on 16 vCPUs (Intel Xeon).", "Our DFT code, PBE-based global hybrid+SOC single point (4 atoms, 196 k-points): 4.0 min on 16 vCPUs (Intel Xeon)."]}}